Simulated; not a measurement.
{"formula": "CaGeSeO6", "space_group": "P312", "property": "lattice thermal conductivity", "of": {"temperature_K": 300}, "method": {"name": "the phonons' Boltzmann equation with three-phonon, four-phonon and isotope scattering, and wave-like tunnelling between branches, on forces from r²SCAN", "program": "The DFT code, phono3py 4.13 and FourPhonon 1.3, with our own scripts for the force constants", "known_error": "In our test of r²SCAN near 300 K on 44 crystals that are bonded in three dimensions, it lay typically 13% above single crystals' measured values and 50% above polycrystals', and one in ten was off by a factor of 2."}, "notes": ["The conductivity is a mean over directions, for the perfect lattice as it is at 0 K, whether or not that survives to this temperature.", "The force constants were fitted to the forces in 158 randomly displaced supercells, with Born charges found by perturbation theory with r²SCAN.", "The strongest bonds set the cubic forces' share, which says little of a loosely held atom.", "The carriers' medians are weighted by the heat that each mode carries, and that of the free path needn't be the product of the other two. These medians follow whichever modes still carry the heat, so more scattering can raise them.", "The carriers' speed along a direction is only its part that way, and the figures that name no direction are of the mean.", "Branches are counted from the lowest at each wavevector.", "The phonons' mesh has 1,089 wavevectors, and a listed mode's share of the heat is that of all its equivalent wavevectors together. The modes nearest Γ also stand for the longer waves that the mesh misses, so their shares, and those of the lowest frequencies, depend on the mesh.", "Tunnelling between branches is in the conductivity, and is left out of the shares of the heat and of the medians.", "The grains' walls are taken to scatter every phonon. The values by axis within one grain include tunnelling.", "The crystal is taken as perfectly ordered, and any mixing of its elements on one kind of site, as in a solid solution, would usually lower the conductivity, and greatly if their masses differ widely.", "Wavevectors q are in the reciprocal axes of the conventional cell.", "The remaining notes are on the crystal's structure and ground state.", "The gap in r²SCAN is typically 20 to 30% too narrow, by our tests."], "values": {"conductivity_W_per_m_K": 14, "conductivity_by_axis_W_per_m_K": {"a": 17, "b": 17, "c": 6.9}, "isotopically_pure_conductivity_W_per_m_K": 14, "conductivity_in_100_nm_grains_W_per_m_K": 8.7, "conductivity_by_axis_within_one_100_nm_grain_W_per_m_K": {"a": 11, "b": 11, "c": 4.4}, "frequency_below_which_heat_is_carried_in_100_nm_grains_cm-1": {"50%": 115, "90%": 272}, "percent_of_heat_by_the_lowest_three_branches_in_100_nm_grains": 76, "lattice_thermal_diffusivity_mm2_per_s": 5.4, "isochoric_heat_capacity_MJ_per_m3_K": 2.5, "heat_carriers": {"median_free_path_nm": 39, "median_speed_km_per_s": 3.8, "median_lifetime_ps": 10, "percent_of_heat_capacity_that_carries_half_the_heat": 1.6}, "heat_carriers_along_the_best_direction": {"median_speed_km_per_s": 3.2, "median_lifetime_ps": 9.8, "percent_of_heat_capacity_that_carries_half_the_heat": 0.96}, "heat_carriers_along_the_worst_direction": {"median_speed_km_per_s": 2.2, "median_lifetime_ps": 14, "percent_of_heat_capacity_that_carries_half_the_heat": 0.67}, "frequency_below_which_heat_is_carried_cm-1": {"50%": 100, "90%": 218}, "percent_of_heat_by_frequency_cm-1": {"0 to 50": 13, "50 to 100": 37, "100 to 150": 30, "150 to 200": 10, "200 to 250": 3, "250 to 300": 2, "300 to 350": 2, "over 350": 4}, "percent_of_heat_by_branch": {"1": 20, "2": 26, "3": 37, "4": 3, "5": 2, "6": 1, "7 to 27": 10}, "modes_that_carry_the_most_heat": [{"branch": 3, "at": "q = (1/11, 0, 0)", "equivalent_wavevectors": 6, "frequency_cm-1": 59, "speed_km_per_s": 8.1, "lifetime_ps": 47, "percent_of_heat": 8.7}, {"branch": 2, "at": "q = (1/11, 0, 1/9)", "equivalent_wavevectors": 12, "frequency_cm-1": 40, "speed_km_per_s": 3.8, "lifetime_ps": 51, "percent_of_heat": 3.8}, {"branch": 3, "at": "q = (1/11, 0, 1/9)", "equivalent_wavevectors": 12, "frequency_cm-1": 67, "speed_km_per_s": 7.2, "lifetime_ps": 14, "percent_of_heat": 3.6}, {"branch": 1, "at": "q = (1/11, 0, 1/9)", "equivalent_wavevectors": 12, "frequency_cm-1": 39, "speed_km_per_s": 4.5, "lifetime_ps": 27, "percent_of_heat": 2.8}, {"branch": 3, "at": "q = (1/11, 1/11, 0)", "equivalent_wavevectors": 6, "frequency_cm-1": 101, "speed_km_per_s": 7.8, "lifetime_ps": 18, "percent_of_heat": 2.4}, {"branch": 3, "at": "q = (2/11, 0, 1/9)", "equivalent_wavevectors": 12, "frequency_cm-1": 118, "speed_km_per_s": 7.2, "lifetime_ps": 11, "percent_of_heat": 2.2}, {"branch": 2, "at": "q = (1/11, 0, 0)", "equivalent_wavevectors": 6, "frequency_cm-1": 34, "speed_km_per_s": 4.7, "lifetime_ps": 31, "percent_of_heat": 1.9}, {"branch": 3, "at": "q = (2/11, −1/11, 1/9)", "equivalent_wavevectors": 6, "frequency_cm-1": 97, "speed_km_per_s": 6.8, "lifetime_ps": 19, "percent_of_heat": 1.8}], "heat_capacity_weighted_anharmonic_linewidth_percent_of_frequency": 0.96, "cubic_forces_at_classical_thermal_displacements_percent_of_harmonic": 11, "four_phonon_percent_of_heat_carrying_phonons_scattering": 3, "tunnelling_percent_of_conductivity": 1}, "structure": {"cell": {"a": 4.871, "c": 5.08}, "sites": [["Ca", "1a", 0, 0, 0], ["Ge", "1d", "1/3", "2/3", 0.5], ["Se", "1f", "2/3", "1/3", 0.5], ["O", "6l", 0.3824, 0.0131, 0.7028]], "relaxed_in": "r²SCAN", "starting_structure": "a calculated one from the Open Quantum Materials Database"}, "ground_state": {"method": "r²SCAN", "program": "dft", "energy_above_hull_meV_per_atom": 84, "magnetic_order": "none"}, "notes_on_the_results": {"notes": ["The conductivity would be 3% higher without four-phonon scattering, and 1% higher in the relaxation-time approximation.", "Our own correction for the longest sound waves, which phono3py's mesh samples poorly, gives 10% of the conductivity.", "By the fitted force constants, the lowest optical mode at Γ is 193 cm⁻¹, moving the atoms mostly perpendicular to c, with 84% of its kinetic energy on Ca; and the lowest mode of the waves that double the cell, at A, is 78 cm⁻¹, moving the atoms mostly perpendicular to c, with 38% of its kinetic energy on O, 32% on Se and 31% on Ge. A mode can be low because its atoms are heavy, so these shares needn't show which atom is held most loosely.", "A separate calculation of its harmonic spectrum, by frozen waves, found no imaginary mode at its own wavevectors."]}, "run_times": {"this_property": ["Drawing of randomly displaced supercells: 1 s on 4 vCPUs (AMD EPYC).", "r²SCAN single point, 140 runs: from 7 s (27 atoms, 12 k-points) to 22 s (45 atoms, 9 k-points) on 4 vCPUs, summing to 32 min.", "r²SCAN single point, 22 runs (45 atoms, 12 k-points): 8 to 11 s each on 16 vCPUs (AMD EPYC), summing to 3.5 min.", "r²SCAN DFPT permittivity and Born charges with their ground state (9 atoms, 5×5×5 k-mesh, further k-points of its own for the field's response): 14 s on 4 vCPUs (AMD EPYC).", "phono3py and FourPhonon, phonon Boltzmann transport with three-phonon scattering and randomly sampled four-phonon processes, after a fit of force constants to given forces (9 atoms, 1,089 three-phonon q-points): 5.9 min on 16 vCPUs (AMD EPYC).", "Together these used 4.7 vCPU-hours."]}}